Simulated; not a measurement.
{"title": "GeH₃C₄H₉(g) → GeH₂C₄H₉* + H*, at the two atoms of one dimer (bare Si and bare Si) on otherwise H-covered Si(001)-2×1", "sort": "dissociative adsorption", "process": "epitaxy on Si from the vapour, or its doping, pretreatment or contamination", "equation": "GeH₃C₄H₉(g) → GeH₂C₄H₉* + H*", "surface": "H-covered Si(001)-2×1: rows of dimers, eight to a cell. Each dangling bond bears H, except at the reacting site. The site is the two atoms of one dimer (Si and Si), which are bare. What it costs to uncover a site isn't counted. In the equation, * marks a group on the surface.", "molecules": ["isobutylgermane"], "series": [{"series": "dissociative adsorption, as the reaction changes (crystal: Si; face: (001)-2×1; cover of the other sites: H; at the two atoms of one dimer (bare Si and bare Si))", "what_changes": "the reaction", "here": "GeH₃C₄H₉(g) → GeH₂C₄H₉* + H*"}, {"series": "dissociative adsorption, as the cover of the other sites changes (reaction: GeH₃C₄H₉(g) → GeH₂C₄H₉* + H*; crystal: Si; face: (001)-2×1; at the two atoms of one dimer (bare Si and bare Si))", "what_changes": "the cover of the other sites", "here": "H"}, {"series": "dissociative adsorption, as the crystal changes (reaction: GeH₃C₄H₉(g) → GeH₂C₄H₉* + H*; face: (001)-2×1; cover of the other sites: H; site: the two atoms of one dimer)", "what_changes": "the crystal", "here": "Si, at the two atoms of one dimer (bare Si and bare Si)"}, {"series": "dissociative adsorption, as the face changes (reaction: GeH₃C₄H₉(g) → GeH₂C₄H₉* + H*; crystal: Si; cover of the other sites: H)", "what_changes": "the face", "here": "(001)-2×1, at the two atoms of one dimer (bare Si and bare Si)"}, {"series": "dissociative adsorption, as the site changes (reaction: GeH₃C₄H₉(g) → GeH₂C₄H₉* + H*; crystal: Si; face: (001)-2×1; cover of the other sites: H)", "what_changes": "the site", "here": "at the two atoms of one dimer (bare Si and bare Si)"}], "method": {"slab": "The slab has 7 atomic layers, and was built at the bulk's r²SCAN+rVV10 lattice constants. Its lowest two layers are held, as is the underside's ending of H. The top's reconstruction and cover were chosen, and weren't tested against others. For this record DFT relaxed all but the 64 held atoms of the slab's 158 (Si₁₁₂H₄₆), in a periodic cell of 15.37 by 15.37 Å at 90° (2.36 nm²) that is 27.5 Å high. Any DFT that went into making the slab beforehand, as for its lattice constants, was done in our DFT code, another plane-wave PAW code.", "dft": "Plane-wave PAW DFT in VASP 6.6.1, with a cutoff of 500 eV, the single k-point (0.25, 0.25), Gaussian smearing of 0.02 eV and a dipole correction. Each gas is one molecule in a box, at the same cutoff. The PAW datasets are VASP's C_GW_new, Ge_d, H_GW and Si, whose projectors are applied in real space on slabs. Structures were converged on r²SCAN+rVV10's own forces, to 0.03 eV/Å unless a doubt says otherwise, by our optimiser, in which a learned potential only chooses the next point. Each energy is then a single point from a fresh start, with its total moment held at a whole number. Where a closed shell on a slab had orbitals that polarise easily, or a narrow gap, a start with opposed moments was tried too, and a triplet if that won, if the gap was narrow or, in r²SCAN+rVV10, if one atom had filled and empty levels close together. A molecule with a small gap was tried at other total moments. Other methods began from r²SCAN+rVV10's moments, and on a slab kept an open shell's total. The lowest state is given, and that search can miss a lower one. The values in HSE06-D3(BJ), rev-vdW-DF2 and RPBE are such single points on r²SCAN+rVV10's structures, and not those methods' own minima or saddles. RPBE has no dispersion term, so can put a state that dispersion binds, as it does a large adsorbed molecule, far too high. Short launches in RPBE start each run, seed its spins, and print the charges of r²SCAN+rVV10's orbitals, which they then hold still. Their energies and forces, of which VASP can warn, aren't used.", "search": "Paths were searched with the potential PET-MAD (PET-MAD-S 1.6, learned from r²SCAN without spin), with D3(BJ) added. From 2 choices of reacting atoms it relaxed 144 poses with the bonds half made, tried to climb from 20 of them to saddles, and drove the bonds from 10 other starts, and found 12 paths, repeats included. 6 of the lowest paths were then tried in DFT. The record gives one that runs downhill from the gas if there is one, and otherwise the lowest, preferring those without side reactions. Each saddle has a negative curvature in DFT, and was followed down on both sides. A lower path, or another reaction altogether, may exist. Any barrier between the gas and the path's start wasn't searched for in DFT.", "clusters": "A value “on a cluster” is the slab's in HSE06-D3(BJ), plus the named method's less HSE06-D3(BJ)'s on C4H24GeSi9, which is cut from each structure around the reacting atoms, with H on its 12 cut bonds. A gas is its own cluster. Those runs are PySCF's, all-electron and scalar-relativistic (X2C), with density fitting and no counterpoise correction. The functionals are in x2c-TZVPPall with added diffuse functions, and the VV10 and rVV10 terms are evaluated on densities that were converged without them. Whatever the cluster leaves out, such as most of a molecule's binding by dispersion, stays the hybrid's. As a test of the cut, the change from r²SCAN+rVV10 to HSE06-D3(BJ) in the barrier differs by 0.01 eV between cluster and slab, or 5% of that value. In six other cases, ωB97M-V's values on a cluster lay a mean 0.07 eV (6%) from its values on the whole slab in our DFT code, mostly binding more, and 0.19 eV (25%) for one adsorption.", "zero_point_terms": "They are harmonic, from the vibrations of 13 atoms at and around the reacting bonds, with all the others held. Each is for r²SCAN+rVV10's own states, and needn't suit a method whose value is between others. None is given for a value whose free molecule isn't wholly among those atoms. DFT's are from central differences of 0.03 Å, which soften the turning of an X–H, so that a free H₂'s or HF's reads up to about 200i cm⁻¹. "}, "known_errors": ["This sort of step missed our check against measurements. Against 3 measured activation energies of hydrides' and HCl's sticking on Si(001) and Ge(001), with zero-point terms added and the lowest of our mechanisms for each, r²SCAN+rVV10 was off by 0.33 eV on average (98% of their mean size), and too low in each. On the same structures the error was 0.26 eV (77%) in HSE06-D3(BJ), 0.21 eV (62%) in rev-vdW-DF2, 0.19 eV (57%) in RPBE. An apparent activation energy of sticking is only a rough measure of the saddle's energy from the gas. These checks, and any counts of repeated searches, are from calculations in our DFT code, another code. On our DFT code's structures for 81 cases, VASP's barriers and energies differed from that code's by a mean 0.016 eV in r²SCAN+rVV10 (1.4% of their mean size), by 0.009 eV or less in HSE06-D3(BJ) and RPBE (under 1%), and by 0.031 eV in rev-vdW-DF2 (3%). In the 38 quickest of 64 cases that were repeated whole, r²SCAN+rVV10's values differed by a median 0.013 eV (1%). But three of those searches ended with another path or site, and had values up to fourfold, or 1.5 eV, apart.", "In 94 random steps of this kind, a second search with two to four times the tries found a path more than 0.1 eV lower, or one with no barrier, in 6, where barriers averaged 1.0 eV. Six slower ones hadn't ended, and neither search can find a mechanism that wasn't among its routes.", "In our DFT code, a finer k-mesh moved barriers and reaction energies by under 0.01 eV on average (under 1%), and by 0.17 eV at most.", "Energies are electronic ones, extrapolated to no smearing, with no zero-point, thermal or entropy terms and no spin–orbit coupling. They hold for this slab and coverage, and the slab's size wasn't varied for this case."], "reacting_bonds": {"site_and_mechanism": "GeH₂C₄H₉ goes to a surface Si atom and H to the other", "bonds_to_form": ["Ge159–Si11", "H173–Si12"], "bonds_to_break": ["Ge159–H173"]}, "outcome": "One saddle was found on the path.", "values": [{"quantity": "barrier", "definition": "The energy of the saddle less that of the path's start.", "eV": {"r²SCAN+rVV10": 0.24, "HSE06-D3(BJ)": 0.23, "rev-vdW-DF2": 0.28, "RPBE": 0.27, "ωB97M-V on a cluster": 0.32}, "agreement": "The slab's 3 methods with dispersion span 0.05 eV, or 21% of r²SCAN+rVV10's value.", "zero_point_term_to_add_eV": {"r²SCAN+rVV10": -0.02}}, {"quantity": "saddle's energy from the gas", "definition": "The energy of the saddle less that of the reactants apart. It's negative where the saddle lies below the gas's level.", "eV": {"r²SCAN+rVV10": -0.41, "HSE06-D3(BJ)": -0.55, "rev-vdW-DF2": -0.37, "RPBE": 0.32, "ωB97M-V on a cluster": -0.38}, "agreement": "The slab's 3 methods with dispersion agree on the sign, and span 0.18 eV, or 44% of r²SCAN+rVV10's value. RPBE, without dispersion, has the opposite sign to r²SCAN+rVV10."}, {"quantity": "reverse barrier", "definition": "The energy of the saddle less that of the path's end.", "eV": {"r²SCAN+rVV10": 2.31, "HSE06-D3(BJ)": 2.28, "rev-vdW-DF2": 2.15, "RPBE": 2.08, "ωB97M-V on a cluster": 2.41}, "agreement": "The slab's 3 methods with dispersion span 0.16 eV, or 7% of r²SCAN+rVV10's value.", "zero_point_term_to_add_eV": {"r²SCAN+rVV10": -0.05}}, {"quantity": "largest rise", "definition": "Each method's own largest rise from one state to a later one, between the reactants and the products, among the states that it calculated. In r²SCAN+rVV10 it's from the path's start to the saddle.", "eV": {"r²SCAN+rVV10": 0.24, "HSE06-D3(BJ)": 0.23, "rev-vdW-DF2": 0.28, "RPBE": 0.32, "ωB97M-V on a cluster": 0.32}, "agreement": "The slab's 3 methods with dispersion span 0.05 eV, or 21% of r²SCAN+rVV10's value.", "zero_point_term_to_add_eV": {"r²SCAN+rVV10": -0.02}}, {"quantity": "adsorption energy", "definition": "The energy of the path's start less that of the reactants apart. It's negative where the gas binds, before it reacts. Only places near the reacting sites were searched.", "eV": {"r²SCAN+rVV10": -0.65, "HSE06-D3(BJ)": -0.78, "rev-vdW-DF2": -0.65, "RPBE": 0.05, "ωB97M-V on a cluster": -0.7}, "agreement": "The slab's 3 methods with dispersion agree on the sign, and span 0.13 eV, or 20% of r²SCAN+rVV10's value. RPBE, without dispersion, has the opposite sign to r²SCAN+rVV10."}, {"quantity": "reaction energy", "definition": "The energy of the path's end less that of the reactants apart. It's negative where the step releases energy. The product is the minimum in which this path ends, and may not be the lowest.", "eV": {"r²SCAN+rVV10": -2.72, "HSE06-D3(BJ)": -2.83, "rev-vdW-DF2": -2.52, "RPBE": -1.76, "ωB97M-V on a cluster": -2.79}, "agreement": "The slab's 3 methods with dispersion agree on the sign, and span 0.31 eV, or 11% of r²SCAN+rVV10's value. RPBE, without dispersion, has the same sign as r²SCAN+rVV10."}], "rate_constants": {"about": "log₁₀ of rates in s⁻¹ over one saddle at one site, by harmonic transition-state theory. Each takes its method's energies, and r²SCAN+rVV10's quantum vibrations of the atoms that the zero-point terms cover, with those under 50 cm⁻¹ raised to that. The spread is that of the methods with dispersion. It isn't the whole error, since tunnelling, other paths, anharmonic motion and the other atoms' entropy are left out. None is given where a barrier is too low for the theory, or from a molecule that the method binds by under 3kT. They haven't been checked against measurements, and aren't rates of growth or etching.", "tables": [{"of": "From the path's start over the saddle. The molecule can desorb instead, so this doesn't rank gases by how readily they react.", "rates": [{"celsius": 400, "log10_per_second": {"r²SCAN+rVV10": 10.5, "HSE06-D3(BJ)": 10.6, "rev-vdW-DF2": 10.2, "RPBE": null, "ωB97M-V on a cluster": 9.9}, "spread_in_decades": 0.7}, {"celsius": 600, "log10_per_second": {"r²SCAN+rVV10": 10.9, "HSE06-D3(BJ)": 11.0, "rev-vdW-DF2": 10.7, "RPBE": null, "ωB97M-V on a cluster": 10.4}, "spread_in_decades": 0.6}, {"celsius": 800, "log10_per_second": {"r²SCAN+rVV10": 11.1, "HSE06-D3(BJ)": 11.2, "rev-vdW-DF2": 11.0, "RPBE": null, "ωB97M-V on a cluster": 10.8}, "spread_in_decades": 0.4}, {"celsius": 1000, "log10_per_second": {"r²SCAN+rVV10": 11.3, "HSE06-D3(BJ)": 11.4, "rev-vdW-DF2": 11.2, "RPBE": null, "ωB97M-V on a cluster": 11.0}, "spread_in_decades": 0.4}]}, {"of": "Backwards from the path's end over the saddle.", "rates": [{"celsius": 400, "log10_per_second": {"r²SCAN+rVV10": -4.3, "HSE06-D3(BJ)": -4.0, "rev-vdW-DF2": -3.1, "RPBE": -2.5, "ωB97M-V on a cluster": -5.0}, "spread_in_decades": 1.9}, {"celsius": 600, "log10_per_second": {"r²SCAN+rVV10": -0.4, "HSE06-D3(BJ)": -0.1, "rev-vdW-DF2": 0.6, "RPBE": 1.0, "ωB97M-V on a cluster": -0.9}, "spread_in_decades": 1.5}, {"celsius": 800, "log10_per_second": {"r²SCAN+rVV10": 2.1, "HSE06-D3(BJ)": 2.3, "rev-vdW-DF2": 2.9, "RPBE": 3.2, "ωB97M-V on a cluster": 1.7}, "spread_in_decades": 1.2}, {"celsius": 1000, "log10_per_second": {"r²SCAN+rVV10": 3.8, "HSE06-D3(BJ)": 3.9, "rev-vdW-DF2": 4.4, "RPBE": 4.7, "ωB97M-V on a cluster": 3.4}, "spread_in_decades": 1.0}]}]}, "notes": ["HSE06-D3(BJ)'s exact exchange is on VASP's coarser grid (PRECFOCK = Fast). "], "states": {"about": "All of these are r²SCAN+rVV10's, unless a key names another method. An atom's number is its place in the cell, and a bonded neighbour is any atom within about 1.3 times the sum of the covalent radii, which at a saddle can be a mere contact. Energies count from the surface before the step, with any arriving gas far away. An imaginary wavenumber is from DFT's curvature along a direction that the optimiser's model gave, so its size is roughly a lower limit. Stiff vibrations are the harmonic ones above 1300 cm⁻¹, of the atoms around the reacting bonds alone. A slab's gap and edges are those of the whole thin slab at its k-points, surface states and underside included, so they aren't the material's own. Those points omit Γ, so they can overstate even the slab's gap, and serve only to compare states. Where a molecule has no bound empty level, its LUMO is a state of its box. The dipole is the whole cell's, and is positive where its positive end is on top. Bader's charges are left out where their basins were doubtful, and on a slab with covalent bonds between like atoms, where their signs can mislead. Hirshfeld's are on another scale, and are usually several times smaller. ", "in_order": [{"state": "the surface before the step", "is": "a minimum", "bonded_neighbours_Å": {"Si11": "Si12 2.30, Si27 2.38, Si23 2.38", "Si12": "Si11 2.30, Si28 2.33, Si24 2.33"}, "hirshfeld_charges_e": {"Si11": -0.09, "Si12": 0.09}, "gap_eV": {"r²SCAN+rVV10": 1.17, "HSE06-D3(BJ)": 1.56}, "band_edges_from_the_vacuum_eV": {"r²SCAN+rVV10": {"highest_filled": -5.15, "lowest_empty": -3.98}, "HSE06-D3(BJ)": {"highest_filled": -5.34, "lowest_empty": -3.78}}, "dipole_e_Å": 0.15}, {"state": "the arriving gas", "is": "a molecule of GeC₄H₁₂", "lengths_Å": {"Ge159–H173": 1.53}, "stiff_vibrations_per_cm": [1437, 2122, 2135, 2138, 3012, 3063], "bonded_neighbours_Å": {"Ge159": "H175 1.53, H173 1.53, H174 1.53, C160 1.96", "H173": "Ge159 1.53"}, "hirshfeld_charges_e": {"Ge159": 0.28, "H173": -0.07}, "homo_lumo_gap_eV": {"r²SCAN+rVV10": 6.99, "HSE06-D3(BJ)": 7.28}}, {"state": "the path's start", "is": "a minimum", "energy_eV": -0.65, "lengths_Å": {"Ge159–Si11": 4.04, "H173–Si12": 1.75, "Ge159–H173": 1.61}, "stiff_vibrations_per_cm": [1423, 1788, 2130, 2180, 3002, 3058], "bonded_neighbours_Å": {"Si11": "Si12 2.38, Si23 2.39, Si27 2.39", "Si12": "H173 1.75, Si24 2.35, Si28 2.35, Si11 2.38", "Ge159": "H175 1.52, H174 1.53, H173 1.61, C160 1.94", "H173": "Ge159 1.61, Si12 1.75"}, "hirshfeld_charges_e": {"Si11": -0.1, "Si12": 0.09, "Ge159": 0.36, "H173": -0.07}, "gap_eV": {"r²SCAN+rVV10": 1.49, "HSE06-D3(BJ)": 1.92}, "dipole_e_Å": 0.74}, {"state": "the saddle", "is": "a saddle", "energy_eV": -0.41, "lengths_Å": {"Ge159–Si11": 3.09, "H173–Si12": 1.61, "Ge159–H173": 1.78}, "angles_deg": {"H173–Ge159–Si11": 75, "Ge159–H173–Si12": 120}, "stiff_vibrations_per_cm": [1416, 1672, 2027, 2141, 2989, 3052], "bonded_neighbours_Å": {"Si11": "Si23 2.37, Si27 2.37, Si12 2.38", "Si12": "H173 1.61, Si24 2.35, Si28 2.35, Si11 2.38, Ge159 2.93", "Ge159": "H175 1.52, H174 1.55, H173 1.78, C160 1.96, Si12 2.93", "H173": "Si12 1.61, Ge159 1.78"}, "hirshfeld_charges_e": {"Si11": -0.07, "Si12": 0.07, "Ge159": 0.34, "H173": -0.06}, "gap_eV": {"r²SCAN+rVV10": 1.53, "HSE06-D3(BJ)": 1.94}, "dipole_e_Å": 0.66}, {"state": "the path's end", "is": "a minimum", "energy_eV": -2.72, "lengths_Å": {"Ge159–Si11": 2.39, "H173–Si12": 1.49, "Ge159–H173": 3.89}, "stiff_vibrations_per_cm": [1434, 2080, 2092, 2149, 3012, 3062], "bonded_neighbours_Å": {"Si11": "Si27 2.36, Si23 2.36, Si12 2.41, Ge159 2.39", "Si12": "H173 1.49, Si28 2.35, Si24 2.36, Si11 2.41", "Ge159": "H174 1.54, H175 1.54, C160 1.97, Si11 2.39", "H173": "Si12 1.49"}, "hirshfeld_charges_e": {"Si11": 0.01, "Si12": 0.07, "Ge159": 0.21, "H173": -0.07}, "gap_eV": {"r²SCAN+rVV10": 1.97, "HSE06-D3(BJ)": 2.41}, "dipole_e_Å": 0.34}]}, "structures": {"about": "Positions in Å of the reacting groups and the atoms that hold them, with the vacuum along +z. The slab is periodic in its plane, so two bonded atoms may be printed a cell apart. The minima and saddles are r²SCAN+rVV10's.", "the path's start": "Si11 8.22 7.68 15.27; Si12 10.52 7.69 14.69; Si23 7.81 5.84 13.80; Si24 11.41 5.74 13.74; Si27 7.81 9.52 13.80; Si28 11.41 9.64 13.72; Ge159 11.43 7.41 17.70; C160 11.04 9.06 18.65; C161 9.62 9.61 18.51; C162 8.59 8.70 19.16; H163 7.58 9.12 19.04; H164 8.58 7.71 18.71; H165 8.79 8.60 20.23; C166 9.56 11.02 19.10; H167 9.81 10.99 20.17; H168 10.26 11.70 18.60; H169 8.55 11.44 19.00; H170 9.39 9.69 17.43; H171 11.27 8.86 19.71; H172 11.79 9.78 18.30; H173 11.49 7.83 16.14; H174 12.86 6.90 17.90; H175 10.42 6.28 17.76", "the saddle": "Si11 8.26 7.69 15.17; Si12 10.60 7.69 14.75; Si23 7.80 5.82 13.78; Si24 11.42 5.73 13.74; Si27 7.79 9.55 13.78; Si28 11.42 9.65 13.74; Ge159 10.12 7.48 17.63; C160 9.18 9.00 18.45; C161 7.66 9.05 18.42; C162 7.04 7.76 18.96; H163 5.95 7.84 18.99; H164 7.29 6.91 18.32; H165 7.40 7.55 19.97; C166 7.18 10.27 19.21; H167 7.44 10.18 20.27; H168 7.62 11.19 18.83; H169 6.09 10.36 19.14; H170 7.35 9.16 17.37; H171 9.55 8.94 19.48; H172 9.62 9.90 18.01; H173 11.20 7.73 16.24; H174 11.49 7.43 18.36; H175 9.59 6.05 17.59", "the path's end": "Si11 8.39 7.68 15.01; Si12 10.80 7.69 14.98; Si23 7.81 5.77 13.75; Si24 11.42 5.77 13.76; Si27 7.79 9.60 13.77; Si28 11.42 9.61 13.76; Ge159 7.55 7.41 17.22; C160 7.37 9.06 18.28; C161 6.05 9.80 18.12; C162 4.89 9.03 18.75; H163 3.94 9.54 18.58; H164 4.81 8.02 18.37; H165 5.03 8.97 19.84; C166 6.14 11.19 18.75; H167 6.34 11.10 19.82; H168 6.94 11.79 18.31; H169 5.20 11.74 18.63; H170 5.84 9.93 17.05; H171 7.52 8.78 19.33; H172 8.22 9.70 18.01; H173 11.34 7.69 16.37; H174 8.51 6.44 17.93; H175 6.20 6.68 17.10"}, "run_times": ["relaxations with the learned potential PET-MAD and D3(BJ) (158 atoms): 69 s on 8 vCPUs (AMD EPYC).", "search for the step's paths with the learned potential PET-MAD and D3(BJ) (175 atoms): 4,788 s on 16 vCPUs (AMD EPYC).", "single points of a molecule or a capped cluster in HSE06-D3(BJ), ωB97M-V, r²SCAN+rVV10, in a triple-zeta basis, in PySCF, 2 runs (17 to 21 atoms): 65 to 276 s each on 8 vCPUs (AMD EPYC).", "single points of a molecule or a capped cluster in HSE06-D3(BJ), ωB97M-V, r²SCAN+rVV10, in a triple-zeta basis, in PySCF, 3 runs (38 atoms): 441 to 663 s each on 16 vCPUs (AMD EPYC, Intel Xeon)."]}